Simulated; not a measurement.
{"formula": "KInBr4", "space_group": "Pnna", "property": "lattice thermal conductivity", "of": {"temperature_K": 300}, "method": {"name": "the phonons' Boltzmann equation with three-phonon, four-phonon and isotope scattering, and wave-like tunnelling between branches, on forces from r²SCAN+rVV10", "program": "The DFT code, phono3py 4.13 and FourPhonon 1.3, with our own scripts for the force constants", "known_error": "In our tests near 300 K, some in PBEsol, crystals that were too anharmonic for this method or had imaginary modes came out at 0.3 to 4 times the measured value."}, "notes": ["An element's sites are numbered in the order in which the structure lists them.", "Wavevectors q are in the reciprocal axes of the conventional cell.", "The remaining notes are on the crystal's structure and ground state.", "The gap of a halide in r²SCAN+rVV10 is typically 25 to 35% too narrow, by our tests."], "caution": "Some of these results are doubtful; see the notes after them.", "structure": {"cell": {"a": 7.864, "b": 10.199, "c": 10.325}, "sites": [["K", "4d", 0.177, 0.25, 0.25], ["In", "4c", 0.25, 0, 0.6793], ["Br", "8e", 0.0049, 0.546, 0.3208], ["Br", "8e", 0.1521, 0.6923, 0.9549]], "relaxed_in": "r²SCAN+rVV10", "starting_structure": "a measured one from the Crystallography Open Database"}, "values": {"conductivity_W_per_m_K": null}, "ground_state": {"method": "r²SCAN+rVV10", "program": "dft", "energy_above_hull_meV_per_atom": 0, "magnetic_order": "none"}, "notes_on_the_results": {"notes": ["The conductivity isn't settled, since at 300 K the calculated widths of its phonons are on average 9.5% of their frequencies, and we trust this perturbation theory only up to 8%. Without four-phonon scattering, whose calculated rates are unsure once they are so high, the mean width would be 5.8%. The fitted force constants give no imaginary phonon.", "The solution itself came to 0.25 W/(m K), as a mean over directions. That and the figures below may be far off, and count as no values. In our tests, crystals that were too anharmonic mostly came out at 0.4 to 0.9 times their measured conductivities, but CuI at 4 times. The force constants were fitted to the forces in 58 randomly displaced supercells, with Born charges found by perturbation theory with r²SCAN.", "By direction, the solution came to 0.27 W/(m K) along a, 0.26 along b and 0.22 along c.", "The heat capacity is 1.17 MJ/(m³ K). In displacements as large as classical thermal motion's, the cubic forces are 25% of the harmonic ones. The strongest bonds set that figure, which says little of a loosely held atom. Over all the modes, most of which carry little heat, the phonons' widths are on average 9.5% of their frequencies, and would be 5.8% without four-phonon scattering. Four-phonon collisions make 35% of the scattering of those that carry the heat.", "Half of the heat is carried by phonons below 19 cm⁻¹, and nine tenths below 86, in a spectrum that reaches 252 and whose widest gap runs from 134 to 190. Half is carried by free paths of over 3.6 nm, in modes that hold 0.80% of the heat capacity. Half is carried by phonons that are faster than 1.0 km/s, and half by those that live longer than 3.4 ps. These medians follow whichever modes still carry the heat, so more scattering can raise them.", "By frequency, in steps of 25 cm⁻¹ from zero, the shares of the heat are 61, 18, 8, 5, 2, 0, 0, 0 and 1%, with 5% above 225. By branch, counted from the lowest at each wavevector, the first 6 carry 18, 25, 16, 1, 2 and 2%, and the other 66 together 36%.", "These are the 8 modes with the largest shares of the heat on this mesh of 343 wavevectors, each with its number of equivalent wavevectors, its frequency, speed and lifetime, and their joint share: branch 3 at q = (0, 1/7, 0), ×2, 11 cm⁻¹, 2.3 km/s, 16 ps, 3.4%; branch 3 at q = (1/7, 0, 0), ×2, 16 cm⁻¹, 2.4 km/s, 10 ps, 3.4%; branch 3 at q = (0, 0, 1/7), ×2, 11 cm⁻¹, 2.4 km/s, 12 ps, 2.8%; branch 2 at q = (1/7, 1/7, 0), ×4, 10 cm⁻¹, 1.3 km/s, 19 ps, 2.8%; branch 2 at q = (1/7, 0, 1/7), ×4, 11 cm⁻¹, 1.4 km/s, 13 ps, 2.3%; branch 2 at q = (0, 1/7, 0), ×2, 7 cm⁻¹, 1.5 km/s, 25 ps, 2.2%; branch 2 at q = (1/7, 0, 0), ×2, 9 cm⁻¹, 1.4 km/s, 18 ps, 2.2%; branch 2 at q = (1/7, 1/7, 1/7), ×8, 12 cm⁻¹, 1.4 km/s, 7.6 ps, 2.2%. The modes nearest Γ also stand for the longer waves that the mesh misses, so their shares, and those of the lowest frequencies, depend on the mesh. The four-phonon rates are sampled at random, so the lifetime and share of a mode that is scattered mostly that way can be far off.", "It would be 32% higher without four-phonon scattering, the same with one isotope of each element, and the same by relaxation times. Tunnelling between modes gives 53% of it, or 0.13 W/(m K), which is left out of the shares of the heat above. Our own correction for the longest sound waves, which phono3py's mesh samples poorly, gives 7% of the conductivity. In grains of 100 nm, whose walls scatter every phonon, it is 0.24 W/(m K), or 96% as much. That includes 0.13 W/(m K) of tunnelling, which was calculated again with the walls' scattering added to the modes' widths. Of the heat in those grains, tunnelling aside, half is carried below 20 cm⁻¹ and nine tenths below 89, and the lowest three branches carry 55%. With tunnelling, the conductivity within such a grain is 0.26 W/(m K) along a, 0.25 along b and 0.21 along c. Tunnelling isn't calculated again for the mean values without four-phonon scattering and with one isotope of each element, but is held at 0.13 W/(m K).", "By the fitted force constants, the lowest optical mode at Γ is 22 cm⁻¹, with 72% of its kinetic energy on Br (47% on Br2 and 26% on Br1) and 26% on In; and the lowest mode of the waves that double the cell, at q = (0, 0, 1/2), is 12 cm⁻¹, with 67% of its kinetic energy on Br (35% on Br2 and 33% on Br1) and 26% on In. Under 40 cm⁻¹ the fit can be off by tens of cm⁻¹, and can hide a weak instability. A mode can be low because its atoms are heavy, so these shares needn't show which atom is held most loosely.", "At 300 K its phonons are strongly damped. Heat then also shifts their frequencies, which is left out, and can change the value by a third or more.", "A separate calculation of its harmonic spectrum, by frozen waves, found no imaginary mode at its own wavevectors."]}, "run_times": {"this_property": ["Drawing of randomly displaced supercells: 2 s on 4 vCPUs (AMD EPYC).", "r²SCAN+rVV10 single point, 62 runs: from 7 s (72 atoms, 1 k-point) to 43 s (120 atoms, 4 k-points) on 16 vCPUs (AMD EPYC), summing to 16 min.", "r²SCAN DFPT permittivity and Born charges with their ground state (24 atoms, 3×3×3 k-mesh, further k-points of its own for the field's response): 29 s on 16 vCPUs (AMD EPYC).", "phono3py and FourPhonon, phonon Boltzmann transport with three-phonon scattering and randomly sampled four-phonon processes, after a fit of force constants to given forces (24 atoms, 343 three-phonon q-points): 4.4 min on 16 vCPUs (AMD EPYC).", "Together these used 5.5 vCPU-hours."]}}